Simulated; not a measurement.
{"formula": "Rb2LaPuSe4", "space_group": "P2/m", "property": "magnetic ground state among collinear orders", "method": {"name": "r²SCAN+rVV10", "program": "dft", "known_error": "On compounds of Ce, Yb and the actinides in our tests, it told rightly whether a magnet has a net moment or is an antiferromagnet in 29 of 41, and gave moments to 30 of 43 that have no magnetic order."}, "notes": ["The moments are spins alone, and a site's is that within a sphere whose radius is about 0.4 of its atom's shortest bond.", "A label such as Se2 counts that element's sites, in the structure's order.", "The values with spin–orbit coupling rest on a further run, with no atom moved and the spins started along c. All the others leave it out. A small change in an actinide's spin doesn't show that the coupling matters little.", "A partly filled 5f shell has several states in r²SCAN, and a calculation can end in one that is up to 0.1 eV per atom above the lowest, with another gap and another ranking of the magnetic orders.", "The moments on plutonium are the spins alone, without the orbital moment, which opposes the spin and is usually as large or larger. The real moments on plutonium, and their order, may be quite different, or they may vanish. With five 5f electrons plutonium's real moment is about 1 μB at most, and with six it is zero, so a larger spin here doesn't mean a larger real moment.", "r²SCAN puts the filled 5f levels of plutonium too high and the empty ones too low, so the real gap may be much wider than r²SCAN's."], "caution": "Some of these results are doubtful; see the notes after them.", "structure": {"cell": {"a": 7.609, "b": 4.374, "c": 8.263, "beta": 107.9}, "sites": [["Rb", "1a", 0, 0, 0], ["Rb", "1e", 0.5, 0.5, 0], ["La", "1f", 0, 0.5, 0.5], ["Pu", "1g", 0.5, 0, 0.5], ["Se", "2m", 0.2403, 0, 0.704], ["Se", "2n", 0.2724, 0.5, 0.2998]], "relaxed_in": "r²SCAN+rVV10", "starting_structure": "a calculated one from the Alexandria database"}, "values": {"magnetic_order": "ferromagnetic", "kind_of_order_is_decided_in_this_method": false, "net_moment_μB_per_formula_unit": 5.0, "magnetisation_T": 0.22, "site_moments_μB": {"Pu": 4.85, "Se2": -0.05}, "with_spin_orbit": {"sizes_of_spin_moments_μB": {"Pu": 4.67}, "net_spin_moment_μB_per_formula_unit": 4.86}, "without_it_on_the_same_k_points": {"sizes_of_spin_moments_μB": {"Pu": 4.85}, "net_spin_moment_μB_per_formula_unit": 5.0}, "list_of_orders": [{"order": "parallel spins", "energy_meV_per_magnetic_atom": 0}, {"order": "spins opposed in none of the Pu–Pu pairs at 4.40 Å, all at 7.57 Å and none at 8.26 Å", "energy_meV_per_magnetic_atom": 0.0}, {"order": "spins opposed in none of the Pu–Pu pairs at 4.40 Å, all at 7.57 Å and all at 8.26 Å", "energy_meV_per_magnetic_atom": 0.1}, {"order": "spins opposed in half of the Pu–Pu pairs at 4.40 Å, half at 7.57 Å and none at 8.26 Å", "energy_meV_per_magnetic_atom": 2.8}, {"order": "spins opposed in all of the Pu–Pu pairs at 4.40 Å, all at 7.57 Å and all at 8.26 Å", "energy_meV_per_magnetic_atom": 3.9}]}, "ground_state": {"method": "r²SCAN+rVV10", "program": "dft", "energy_above_hull_meV_per_atom": 0}, "notes_on_the_results": {"notes": ["A run with spin–orbit coupling can settle in several states, so it was started both afresh and from the saved density of a run without the coupling. The two ended 4 meV per Pu atom apart, which is too close to rank. The values with the coupling are those of the start from the density, and the fresh start had a gap of 0.62 eV. These starts can't rule out a still lower state. Each run that read the density was on the DFT code, and its time includes a repeat of the run that saved it.", "By their coarse meshes of k-points, the list's energies can be several meV off.", "The magnetic order is undecided, since the lowest states are too close to rank with confidence. One of them has opposed spins and no net moment, and the values are for another.", "This is the lowest state found from nine collinear starts. The list's distances and energies, per Pu, are from rougher runs with fewer k-points, on the structure relaxed from parallel spins. With the two compared states relaxed and with the full k-points, the best other state (spins opposed in none of the pairs at 4.40 Å, none at 7.57 Å and all at 8.26 Å) lies within 0.1 meV per Pu of it. In the rougher runs, an opposed order at +2.8 meV per Pu has a gap in r²SCAN+rVV10 that is 0.25 eV wider than parallel spins'. The list leaves out further states, from +4.1 up."]}}